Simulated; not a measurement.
{"formula": "Sc5TiAu6", "space_group": "Immm", "property": "relaxed structure and formation energy", "method": {"name": "r²SCAN", "program": "our DFT code", "known_error": "On alloys and other crystals with few anions or none in our tests, it missed measured formation enthalpies by 0.05 eV per atom and volumes by 1.5% on average. Its competing phases and elements may have used any of our builds. Put on one zero, their energies agreed within 0.13 meV per atom in nine of ten, but about one magnetic run in fifty ended in another state."}, "notes": ["The values with spin–orbit coupling rest on a further run, with no atom moved and the spins started along c. All the others leave it out. In our tests on six compounds, our DFT code and VASP differed by 0.01 eV per atom on average in the coupling's effect on the formation energy.", "The hull is built from a list of measured and predicted phases of these elements, in the same method. Most of those were relaxed by a learned potential and then loosely by DFT, which in a few left the potential's cell as it was.", "In our tests the cohesive energies of 22 transition metals missed by 0.4 eV per atom on average, and a compound carries its elements' errors in proportion.", "The states at the Fermi level are averaged over about 0.1 eV.", "A label such as Sc1 counts that element's sites, in the structure's order.", "The formation energy is relative to hcp Sc (ferromagnetic in r²SCAN, unlike the real metal; the moments lower that metal by about 40 meV per Sc atom), ω-Ti (lower in r²SCAN than its usual form) and fcc Au.", "Our list of phases has no other structure of this formula, so none was compared.", "r²SCAN can give a metal moments that are too large, or that the real one lacks, and can choose the wrong order."], "caution": "Some of these results are doubtful; see the notes after them.", "structure": {"cell": {"a": 4.737, "b": 6.864, "c": 14.072}, "sites": [["Sc", "2a", 0, 0, 0], ["Sc", "4i", 0, 0, 0.3477], ["Sc", "4j", 0.5, 0, 0.1728], ["Ti", "2d", 0.5, 0, 0.5], ["Au", "4h", 0, 0.2761, 0.5], ["Au", "8l", 0, 0.2387, 0.1704]], "relaxed_in": "r²SCAN", "before_relaxation": {"source": "a calculated one from the Alexandria database", "space_group": "Immm", "cell": {"a": 4.741, "b": 6.904, "c": 14.221}, "sites": [["Sc", "2a", 0, 0, 0], ["Sc", "4i", 0, 0, 0.3439], ["Sc", "4j", 0.5, 0, 0.1711], ["Ti", "2d", 0.5, 0, 0.5], ["Au", "4h", 0, 0.2673, 0.5], ["Au", "8l", 0, 0.2447, 0.1676]]}}, "values": {"formation_energy_eV_per_atom": -0.773, "energy_above_hull_meV_per_atom": 37, "cohesive_energy_eV_per_atom": 4.55, "band_gap_eV": 0.0, "states_at_fermi_level_per_eV_per_atom": 0.68, "unenhanced_sommerfeld_coefficient_mJ_per_K2_per_mol_of_atoms": 1.59, "density_g_per_cm3": 10.56, "volume_Å3_per_atom": 19.07, "magnetic_order": "ferromagnetic", "kind_of_order_is_decided_in_this_method": false, "net_moment_μB_per_formula_unit": 2.28, "formation_energy_with_spin_orbit_eV_per_atom": -0.807, "band_gap_with_spin_orbit_eV": 0.0, "states_at_fermi_level_with_spin_orbit_per_eV_per_atom": 0.69, "dimensions_of_bonding": 3, "is_polar": false, "nearest_neighbours_Å": {"Sc–Au": 2.82, "Ti–Au": 2.99}, "neighbours": {"Sc1": "8 Au (4 at 2.82 and 4 at 2.90 Å), 4 Sc at 3.39 Å and 2 Ti at 3.43 Å", "Sc2": "8 Au (2 at 2.86 and 6 at 2.98 Å), 2 Ti at 3.19 Å and 4 Sc (2 at 3.42 and 2 at 3.44 Å)", "Sc3": "8 Au (2 at 2.84 and 6 at 2.88 Å) and 6 Sc (2 at 3.39, 2 at 3.42 and 2 at 3.44 Å)", "Ti": "8 Au (4 at 2.99 and 4 at 3.03 Å) and 6 Sc (4 at 3.19 and 2 at 3.43 Å)", "Au1": "6 Sc (2 at 2.82, 2 at 2.86 and 2 at 2.88 Å), 2 Ti at 3.03 Å and 5 Au (1 at 3.07 and 4 at 3.37 Å)", "Au2": "7 Sc at 2.84 to 2.98 Å, 1 Ti at 2.99 Å and 5 Au (2 at 3.26, 1 at 3.28 and 2 at 3.37 Å)"}, "lowest_mixture_of_other_formulas": [{"formula": "ScAu", "space_group": "Cmcm", "share_of_atoms": 0.722, "formation_energy_eV_per_atom": -0.86, "structure_is_by_analogy": true}, {"formula": "ScAu2", "space_group": "I4/mmm", "share_of_atoms": 0.167, "formation_energy_eV_per_atom": -0.874, "structure_is_from": "the Materials Project"}, {"formula": "Ti3Au", "space_group": "Pm-3n", "share_of_atoms": 0.111, "formation_energy_eV_per_atom": -0.387, "structure_is_from": "the Materials Project"}], "energy_above_that_mixture_meV_per_atom": 37}, "notes_on_the_results": {"notes": ["DFT reaches this structure both by itself and after a learned potential has taken the relaxation's first steps. No distortion of lower symmetry was looked for, except any that an order of spins or orbitals brings, so the crystal may be unstable against one.", "The ScAu in the mixture lies 5 meV per atom below a measured form, which is in space group Pm-3m (COD 1510291).", "The magnetic order is undecided, since the lowest states are too close to rank with confidence."]}, "run_times": {"relaxation_and_ground_state": ["The learned potential PET-MAD, first guess at the structure, which DFT may not use (12 atoms): 9 s on 4 vCPUs (AMD EPYC).", "Our DFT code, r²SCAN single point, 3 runs (12 atoms): from 26 s (192 k-points, light settings) to 30 s (48 k-points, spin-polarised) on 4 vCPUs (Intel Xeon), summing to 84 s.", "Our DFT code, r²SCAN single point, 10 runs (spin-polarised): from 7 s (12 atoms, 240 k-points, light settings) to 1.9 min (48 atoms, 60 k-points, light settings) on 16 vCPUs, summing to 5.9 min.", "Our DFT code, r²SCAN relaxation, 2 runs (12 atoms, spin-polarised): 14 s (64 k-points, 4 steps) and 18 s (160 k-points, 8 steps) on 16 vCPUs.", "Our DFT code, r²SCAN single point with band energies (12 atoms, 432 k-points, bands at 175 k-points, spin-polarised): 49 s on 16 vCPUs (Intel Xeon).", "Our DFT code, r²SCAN single point with density of states (12 atoms, 72 k-points, 576-point k-mesh for the density of states, spin-polarised): 20 s on 16 vCPUs (Intel Xeon).", "Our DFT code, r²SCAN+SOC single point with density of states (12 atoms, 72 k-points, 576-point k-mesh for the density of states): 86 s on 16 vCPUs (Intel Xeon).", "Together these used 2.5 vCPU-hours."]}}